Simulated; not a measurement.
{"material": "amorphous SiO₂/largely crystalline HfO₂ with an oxide layer of 50% Ge and 50% Sr", "family": "dipole layers between amorphous silica and largely crystalline hafnia", "design": {"dopant": "Ge", "codopant": "Sr", "share": 50}, "added_cations_1e14_per_cm2": {"Ge": 3.63, "Sr": 3.63}, "method": "Learned potentials made this structure. NEP89 quenched the two films, and PET-MAD relaxed them, and then, with every mass set to 25 u, melted the middle of the stack at 5000 K, held it at 3200 K for 4.5 ps, cooled it to 1400 K in 9 ps and then to 100 K, and relaxed it. r²SCAN at 500 eV (PAW, Γ point, dipole correction) then relaxed it for up to 12 steps, towards 0.12 eV/Å. Atoms tagged 0 stayed where the potentials put them, and those tagged 2 moved as one body. The undoped stacks' and crystalline oxides' values were calculated beforehand in the DFT code, with the same PAW files. A threshold shift is the vacuum step of a blank, which is the same stack with a layer of HfO₂, less this stack's.", "check_against_measurements": "This method missed its check: for six elements, differences between mean shifts were 0.32 V off, where 0.25 was allowed and predicting no change gives 0.44. That supports a large change's direction, and not its size. The other quantities are unchecked. No measured shift was compared for Ge. Measured with Sr alone, in other stacks: the most negative of five caps of unknown dose (Kirsch et al., Applied Physics Letters, 2008), whose shifts were 0.25 to 0.6 V in size (Sivasubramani et al., VLSI Symposium 2007).", "limits": "There is no silicon channel, gate metal or fixed charge, and the layer was put at the interface by hand. The potentials have no explicit long-range electrostatics. PET-MAD's energies favour large dipoles more than r²SCAN's do, so it probably exaggerates differences between layers. The slab's free faces can set its gap. The melt's height is fixed by an assumed volume for each oxide, which the added thickness mostly repeats.", "note": "This is one small glass. Its step scatters from glass to glass by 0.6 to 1.2 V, depending on the layer, so only the mean of many is a prediction. A state's shares are as the DFT code divides it among the atoms, and another division would give other shares.", "zero_of_the_shifts": "The blank only adds HfO₂ to HfO₂, which should shift nothing, yet its vacuum step lies 0.26 ± 0.05 V from that of the stack with no layer, for an unknown cause. So the zero of these shifts is unsure by about that much, and those from the blank were mostly more negative than the measured ones.", "threshold_shift_of_all_cells_V": {"mean": -0.64, "standard_error": 0.074, "cells": 128, "mean_from_the_stack_with_no_layer": -0.375}, "r2SCAN": {"vacuum_step_hafnia_less_silica_eV": -0.793, "slab_gap_eV": 3.789, "highest_filled_state_shares": {"O": 0.95, "Si": 0.0, "Hf": 0.05, "Sr": 0.0, "Ge": 0.0}, "lowest_empty_state_shares": {"O": 0.63, "Si": 0.1, "Hf": 0.05, "Sr": 0.06, "Ge": 0.16}, "threshold_shift_V": -1.112, "largest_force_left_eV_per_angstrom": 0.075, "dopants": {"Ge": {"effective_coordination_number": 4.33, "oxygen_bond_angstrom": 1.785, "share_of_its_oxygens_on_Si": 0.53, "share_of_its_oxygens_on_Hf": 0.41}, "Sr": {"effective_coordination_number": 4.57, "oxygen_bond_angstrom": 2.499, "share_of_its_oxygens_on_Si": 0.59, "share_of_its_oxygens_on_Hf": 0.35}}, "Si_O_Si_bridges": 39, "oxygens_on_one_Si": 18, "O_O_bonds": 0}, "structure_from_the_learned_potentials": {"cell_angstrom": [10.5, 10.5, 29.0], "elements": "O O O O O Si O Si O O O O Si O Si O Si O Si O O O O Si O Si Si Si O Si O O O Si O Si Si O Si Si O O Si O O Si O Si O O O O O O O Si Si O O O O Si O O O O O O Si O O Si O Hf O O O O Hf Hf O O Hf O O Hf O O Hf O Hf O O O O O Hf O Hf O O O O O O O Hf O O O Hf Hf Hf O O Hf O Hf Hf O O O Hf Hf Hf O O O O O O Hf Hf Hf O O Hf O O O O O O Hf Sr Ge O Ge O Sr O O O O O O O Sr O O Sr Ge O Ge", "tags": "00010111010101100110000000010110111000000010110111001100010111111011110112222121121122112121222212112222122121122112121222111122211211121111121211111111111111111111", "positions_angstrom": [[1.98, 3.914, 7.9], [7.871, 2.614, 8.018], [5.545, 5.747, 6.522], [4.735, 6.382, 12.881], [4.013, 0.08, 5.941], [6.374, 1.255, 13.559], [5.933, 4.1, 10.609], [2.582, 6.256, 10.051], [9.98, 6.447, 5.14], [2.552, 7.154, 11.479], [4.756, 4.007, 8.289], [6.722, 2.448, 12.527], [0.583, 4.335, 8.629], [9.37, 8.56, 10.488], [4.096, 7.588, 12.123], [0.914, 9.46, 8.879], [7.845, 2.907, 6.402], [3.222, 7.454, 9.042], [3.14, 1.002, 9.724], [8.814, 4.104, 5.881], [8.344, 1.584, 5.567], [6.611, 7.559, 8.199], [1.002, 4.284, 5.486], [5.262, 9.753, 6.558], [1.362, 9.98, 6.365], [8.335, 0.04, 6.089], [10.143, 5.045, 5.98], [1.263, 1.051, 12.043], [5.351, 8.254, 5.934], [7.157, 3.661, 11.552], [0.561, 2.297, 12.782], [2.798, 0.661, 8.193], [9.532, 2.558, 14.898], [10.16, 9.886, 10.081], [4.191, 2.216, 10.008], [9.176, 7.733, 5.778], [5.084, 4.227, 6.72], [10.095, 8.07, 7.075], [2.203, 3.553, 6.312], [0.196, 9.522, 7.43], [6.27, 3.27, 6.152], [4.989, 9.603, 8.145], [6.999, 9.146, 14.432], [9.394, 0.018, 7.344], [9.254, 0.743, 9.743], [4.554, 3.796, 9.834], [2.123, 1.965, 6.007], [4.053, 7.781, 19.189], [2.191, 0.287, 13.098], [3.58, 10.022, 10.247], [6.756, 10.362, 6.429], [8.835, 9.25, 5.16], [6.703, 5.314, 15.033], [4.994, 8.083, 10.759], [10.26, 2.956, 8.802], [2.582, 0.539, 6.594], [6.294, 7.138, 6.651], [1.895, 1.525, 10.635], [7.734, 7.048, 5.97], [7.138, 7.727, 13.638], [9.392, 6.291, 13.922], [0.54, 2.934, 14.315], [8.331, 3.082, 10.582], [3.249, 1.216, 18.007], [3.554, 4.983, 10.306], [10.331, 5.324, 7.582], [6.819, 10.225, 13.189], [1.128, 5.495, 9.756], [8.872, 2.268, 9.279], [7.614, 5.084, 12.242], [3.7, 4.014, 5.903], [4.238, 8.764, 9.39], [1.906, 5.921, 16.15], [1.865, 7.278, 22.332], [5.363, 0.595, 23.86], [0.115, 0.908, 22.034], [5.362, 3.402, 23.798], [5.426, 7.651, 20.093], [8.866, 2.028, 22.328], [4.769, 2.973, 18.635], [9.043, 4.571, 19.691], [1.863, 0.595, 23.855], [2.43, 5.773, 18.057], [0.47, 7.642, 18.217], [5.366, 8.655, 23.806], [5.366, 7.279, 22.337], [5.102, 4.522, 19.853], [8.664, 9.982, 19.68], [3.616, 9.944, 23.432], [8.497, 1.232, 17.177], [0.116, 9.946, 23.43], [9.122, 7.489, 20.214], [3.614, 0.909, 22.04], [8.865, 5.842, 23.858], [5.36, 5.841, 23.86], [7.119, 8.687, 21.855], [0.139, 3.2, 19.656], [0.114, 6.161, 22.038], [4.878, 10.355, 17.123], [4.15, 7.042, 17.723], [1.863, 5.842, 23.853], [3.614, 6.162, 22.038], [1.861, 3.402, 23.793], [7.114, 6.163, 22.045], [3.933, 9.392, 18.768], [3.608, 3.432, 21.843], [0.112, 4.691, 23.422], [5.672, 1.619, 17.273], [0.114, 8.682, 21.852], [9.602, 5.499, 16.612], [9.515, 6.196, 18.543], [3.611, 4.692, 23.424], [5.363, 2.027, 22.331], [1.88, 2.085, 20.22], [2.7, 7.1, 19.766], [7.116, 9.945, 23.436], [5.099, 1.567, 20.112], [1.863, 2.027, 22.324], [7.572, 1.127, 18.881], [1.868, 8.653, 23.801], [8.863, 3.403, 23.796], [0.11, 3.433, 21.839], [1.468, 1.208, 16.875], [10.097, 8.865, 16.598], [0.031, 9.117, 19.696], [6.457, 9.882, 18.406], [7.113, 3.436, 21.845], [7.115, 0.913, 22.046], [8.866, 8.654, 23.81], [0.543, 10.122, 17.917], [3.431, 4.121, 17.757], [7.113, 4.692, 23.429], [7.012, 4.706, 20.037], [3.185, 0.482, 19.941], [8.959, 2.028, 20.143], [8.869, 0.596, 23.857], [7.35, 8.329, 19.369], [0.817, 5.056, 19.009], [6.923, 3.197, 18.673], [0.012, 0.2, 15.581], [0.437, 7.747, 15.169], [3.623, 8.685, 21.85], [3.25, 10.301, 15.717], [8.866, 7.281, 22.338], [0.267, 8.002, 12.67], [3.598, 10.372, 14.006], [0.411, 2.502, 17.828], [0.278, 5.908, 15.335], [0.667, 4.54, 14.232], [4.55, 6.643, 15.274], [8.556, 8.137, 17.642], [8.413, 9.607, 15.167], [1.698, 2.302, 15.224], [1.702, 9.859, 20.358], [7.218, 1.568, 14.91], [3.868, 8.763, 13.283], [7.354, 6.267, 18.809], [7.346, 7.224, 10.289], [4.76, 1.17, 13.75], [0.312, 10.296, 11.556], [7.834, 3.702, 16.401], [8.866, 0.941, 15.467], [5.784, 9.222, 15.523], [7.681, 6.009, 13.818]]}, "structure_after_r2SCAN": {"cell_angstrom": [10.5, 10.5, 29.0], "elements": "O O O O O Si O Si O O O O Si O Si O Si O Si O O O O Si O Si Si Si O Si O O O Si O Si Si O Si Si O O Si O O Si O Si O O O O O O O Si Si O O O O Si O O O O O O Si O O Si O Hf O O O O Hf Hf O O Hf O O Hf O O Hf O Hf O O O O O Hf O Hf O O O O O O O Hf O O O Hf Hf Hf O O Hf O Hf Hf O O O Hf Hf Hf O O O O O O Hf Hf Hf O O Hf O O O O O O Hf Sr Ge O Ge O Sr O O O O O O O Sr O O Sr Ge O Ge", "tags": "00010111010101100110000000010110111000000010110111001100010111111011110112222121121122112121222212112222122121122112121222111122211211121111121211111111111111111111", "positions_angstrom": [[1.98, 3.914, 7.9], [7.871, 2.614, 8.018], [5.545, 5.747, 6.522], [4.968, 6.18, 12.651], [4.013, 0.08, 5.941], [6.668, 1.056, 13.401], [5.974, 4.031, 10.584], [2.645, 6.156, 10.022], [9.98, 6.447, 5.14], [2.683, 7.033, 11.449], [4.756, 4.007, 8.289], [6.798, 2.36, 12.456], [0.583, 4.335, 8.629], [9.388, 8.5, 10.434], [4.257, 7.415, 12.02], [0.914, 9.46, 8.879], [7.845, 2.907, 6.402], [3.276, 7.353, 9.004], [3.23, 0.914, 9.702], [8.814, 4.104, 5.881], [8.344, 1.584, 5.567], [6.611, 7.559, 8.199], [1.002, 4.284, 5.486], [5.262, 9.753, 6.558], [1.362, 9.98, 6.365], [8.335, 0.04, 6.089], [10.143, 5.045, 5.98], [1.436, 0.859, 11.969], [5.351, 8.254, 5.934], [7.218, 3.575, 11.489], [0.733, 2.074, 12.712], [2.798, 0.661, 8.193], [9.949, 2.371, 14.888], [10.182, 9.83, 10.071], [4.304, 2.111, 9.968], [9.176, 7.733, 5.778], [5.084, 4.227, 6.72], [10.095, 8.07, 7.075], [2.203, 3.553, 6.312], [0.196, 9.522, 7.43], [6.27, 3.27, 6.152], [4.989, 9.603, 8.145], [7.372, 8.958, 14.13], [9.394, 0.018, 7.344], [9.298, 0.697, 9.737], [4.598, 3.707, 9.826], [2.123, 1.965, 6.007], [4.511, 7.438, 18.916], [2.473, 0.078, 12.899], [3.631, 9.922, 10.212], [6.756, 10.362, 6.429], [8.835, 9.25, 5.16], [7.034, 5.143, 14.876], [5.086, 7.994, 10.668], [10.26, 2.956, 8.802], [2.582, 0.539, 6.594], [6.294, 7.138, 6.651], [1.977, 1.433, 10.57], [7.734, 7.048, 5.97], [7.52, 7.548, 13.312], [9.718, 6.014, 13.73], [0.907, 2.726, 14.205], [8.376, 2.996, 10.539], [3.728, 0.904, 17.765], [3.542, 4.838, 10.307], [10.331, 5.324, 7.582], [7.126, 10.058, 12.912], [1.147, 5.474, 9.751], [8.903, 2.208, 9.247], [7.772, 4.98, 12.102], [3.7, 4.014, 5.903], [4.296, 8.673, 9.35], [2.331, 5.628, 15.915], [2.388, 6.902, 22.014], [5.885, 0.219, 23.542], [0.637, 0.532, 21.715], [5.884, 3.026, 23.479], [5.903, 7.292, 19.783], [9.388, 1.652, 22.009], [5.22, 2.634, 18.36], [9.511, 4.186, 19.35], [2.385, 0.219, 23.537], [2.898, 5.426, 17.796], [0.924, 7.326, 17.905], [5.889, 8.279, 23.488], [5.889, 6.903, 22.018], [5.58, 4.188, 19.568], [9.122, 9.621, 19.393], [4.138, 9.568, 23.113], [8.894, 0.853, 16.956], [0.639, 9.57, 23.111], [9.618, 7.144, 19.901], [4.137, 0.533, 21.721], [9.388, 5.467, 23.539], [5.883, 5.465, 23.541], [7.642, 8.311, 21.536], [0.625, 2.846, 19.363], [0.637, 5.785, 21.719], [5.331, 10.054, 16.857], [4.595, 6.692, 17.459], [2.386, 5.466, 23.535], [4.137, 5.786, 21.719], [2.384, 3.026, 23.474], [7.637, 5.787, 21.726], [4.387, 9.035, 18.481], [4.131, 3.056, 21.524], [0.635, 4.315, 23.104], [6.1, 1.32, 16.945], [0.637, 8.306, 21.533], [10.038, 5.165, 16.35], [9.997, 5.847, 18.268], [4.134, 4.316, 23.105], [5.886, 1.652, 22.012], [2.402, 1.74, 19.913], [3.154, 6.767, 19.509], [7.639, 9.569, 23.117], [5.679, 1.167, 19.792], [2.386, 1.651, 22.006], [7.99, 0.775, 18.676], [2.391, 8.277, 23.483], [9.386, 3.028, 23.478], [0.632, 3.057, 21.521], [1.945, 0.871, 16.607], [10.518, 8.585, 16.334], [0.513, 8.783, 19.409], [6.894, 9.537, 18.122], [7.636, 3.06, 21.526], [7.638, 0.537, 21.728], [9.389, 8.278, 23.491], [0.992, 9.81, 17.641], [3.946, 3.817, 17.413], [7.636, 4.317, 23.11], [7.49, 4.36, 19.756], [3.69, 0.113, 19.665], [9.462, 1.662, 19.845], [9.392, 0.22, 23.538], [7.82, 7.979, 19.053], [1.298, 4.719, 18.752], [7.367, 2.843, 18.408], [0.429, -0.072, 15.306], [0.855, 7.456, 14.913], [4.146, 8.31, 21.532], [3.56, 10.024, 15.551], [9.389, 6.905, 22.019], [0.371, 7.847, 12.525], [3.857, 10.161, 13.844], [0.887, 2.164, 17.552], [0.698, 5.644, 15.1], [1.091, 4.312, 13.997], [4.794, 6.207, 15.045], [8.993, 7.805, 17.323], [8.819, 9.366, 14.822], [2.127, 2.057, 15.0], [2.193, 9.519, 20.057], [7.663, 1.346, 14.645], [4.121, 8.547, 13.194], [7.845, 5.913, 18.522], [7.397, 7.145, 10.315], [5.071, 0.914, 13.681], [0.412, 10.164, 11.517], [8.164, 3.452, 16.185], [9.286, 0.691, 15.248], [6.184, 9.004, 15.236], [8.005, 5.841, 13.664]]}, "run_times": ["melt and quench of 2 cells with the learned potential PET-MAD, 64 runs (164 atoms): 3,518 to 6,139 s each on 4 vCPUs (AMD EPYC).", "r²SCAN relaxation, 128 runs (164 atoms): 112 to 991 s each on 16 vCPUs (AMD EPYC, Intel Xeon).", "HSE06 single point, 4 runs (164 atoms): 433 to 729 s each on 16 vCPUs (AMD EPYC, Intel Xeon)."]}